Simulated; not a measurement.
{"formula": "NiPt2", "space_group": "Immm", "property": "plasma frequency and Fermi velocity", "method": {"name": "r²SCAN", "program": "The DFT code and BoltzTraP2 26.3.1", "known_error": "In our tests on 28 metals, its plasma frequencies missed the measured ones by 13% in the median and were mostly too high, most of all in the magnets Fe and FeSn, at 1.7 and 2.6 times the measured."}, "notes": ["BoltzTraP2 interpolated the bands from 711 irreducible k-points. The sums over the Fermi surface are at 300 K, without spin–orbit coupling. The plasma frequency is Drude's, unscreened. All electrons are taken to have one mean free path λ, which isn't calculated. Correlations that make electrons heavier are left out.", "These are the figures of the magnetic order that is given, and can change much with that order.", "The remaining notes are on the crystal's structure and ground state.", "r²SCAN can give a metal moments that are too large, or that the real one lacks, and can choose the wrong order."], "caution": "The crystal's structure or ground state is in some doubt; see the notes after the results.", "values": {"plasma_frequency_eV": 6.4, "rms_fermi_velocity_1e5_m_per_s": 4.62, "resistivity_times_mean_free_path_1e-16_ohm_m2": 6.69, "lowest_plasma_frequency_eV": 5.93, "highest_plasma_frequency_eV": 7.15, "resistivity_times_mean_free_path_along_best_axis_1e-16_ohm_m2": 5.55, "resistivity_times_mean_free_path_along_worst_axis_1e-16_ohm_m2": 7.67, "spin_polarisation_of_current_percent": 17}, "structure": {"cell": {"a": 2.729, "b": 3.715, "c": 8.269}, "sites": [["Ni", "2a", 0, 0, 0], ["Pt", "4i", 0, 0, 0.3398]], "relaxed_in": "r²SCAN", "starting_structure": "a calculated one from the Alexandria database"}, "ground_state": {"method": "r²SCAN", "program": "dft", "energy_above_hull_meV_per_atom": 55, "magnetic_order": "ferromagnetic"}, "notes_on_the_results": {"notes": ["The plasma frequency is 7.15 eV along a, 6.06 along b and 5.93 along c, with a root mean square of 6.40.", "The resistivity times λ is 5.55 × 10⁻¹⁶ Ω m² along a, 7.24 along b and 7.67 along c, with a harmonic mean of 6.69.", "The mean plasma frequency is 4.91 eV for the majority spin and 4.11 eV for the minority spin, which add in squares. In these sums the two spins have 0.26 and 0.77 states per eV and atom, with root-mean-square velocities of 7.10 and 3.42 × 10⁵ m/s. With one relaxation time, the current's spin polarisation is 17%, in favour of the majority spin.", "The remaining notes are on the crystal's structure and ground state.", "The crystal lies 55 meV per atom above another structure of this formula, one from Alexandria in space group I4/mmm."]}, "run_times": {"this_property": ["r²SCAN single point with band energies, 3 runs (3 atoms, 6,400 k-points, spin-polarised): from 13 s (bands at 711 k-points) to 20 s (bands at 308 k-points) on 16 vCPUs (AMD EPYC), summing to 49 s.", "BoltzTraP2, band interpolation and Boltzmann transport, 2 runs (3 atoms, 13 bands): 22 s (308 irreducible k-points) and 24 s (711 irreducible k-points) on 4 vCPUs (AMD EPYC).", "Together these used 16 vCPU-minutes."]}}